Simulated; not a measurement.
{"formula": "BaIn4Ga", "space_group": "Cmcm", "property": "Bader charges", "method": {"name": "r²SCAN, with Bader's analysis of the density", "program": "our DFT code", "known_error": "In our tests on over 100 crystals, our DFT code's and VASP's mean charges of an element differed by 0.01 e in the median, and by about 0.3 e at most, in perchlorates, where our DFT code's match a calculation with all the electrons."}, "notes": ["Sites are numbered by element in the order of the structure's list, and are given only where an element's atoms differ by 0.05 e or more.", "A Bader charge is not an oxidation state: in a salt it's usually smaller, and in an alloy it also counts how the atoms share the space.", "Our own script averages the atoms' charges, and gives any maximum of the density on a bond between two like atoms of a non-metal or metalloid to those atoms.", "Electrons between the atoms, as in an electride, count as an atom's unless the density has a maximum there."], "values": {"mean_charges_e": {"Ba": 1.18, "In": -0.19, "Ga": -0.43}, "charges_of_unlike_sites_e": {"In1": -0.26, "In2": -0.17, "In3": -0.16}, "mean_basin_volumes_Å3": {"Ba": 28.2, "In": 29.1, "Ga": 23.1}}, "structure": {"cell": {"a": 4.96, "b": 18.065, "c": 7.484}, "sites": [["Ba", "4c", 0, 0.3773, 0.25], ["In", "4a", 0, 0, 0], ["In", "4c", 0, 0.566, 0.25], ["In", "8f", 0, 0.1787, 0.0514], ["Ga", "4c", 0, 0.7211, 0.25]], "relaxed_in": "r²SCAN", "starting_structure": "a calculated one from the Alexandria database"}, "ground_state": {"method": "r²SCAN", "program": "our DFT code", "energy_above_hull_meV_per_atom": 101, "magnetic_order": "none"}, "run_times": {"this_property": ["Our DFT code, r²SCAN single point with Bader charges (12 atoms, 320 k-points): 22 s on 16 vCPUs (AMD EPYC)."]}}